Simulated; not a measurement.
{"formula": "HfGe2", "space_group": "P6_222", "property": "Bader charges", "method": {"name": "r²SCAN, with Bader's analysis of the density", "program": "our DFT code", "known_error": "In our tests on over 100 crystals, our DFT code's and VASP's mean charges of an element differed by 0.01 e in the median, and by about 0.3 e at most, in perchlorates, where our DFT code's match a calculation with all the electrons."}, "notes": ["A Bader charge is not an oxidation state: in a salt it's usually smaller, and in an alloy it also counts how the atoms share the space.", "Our own script averages the atoms' charges, and gives any maximum of the density on a bond between two like atoms of a non-metal or metalloid to those atoms.", "Electrons between the atoms, as in an electride, count as an atom's unless the density has a maximum there.", "The values leave out spin–orbit coupling."], "values": {"mean_charges_e": {"Hf": 1.43, "Ge": -0.71}, "mean_basin_volumes_Å3": {"Hf": 14.4, "Ge": 19.2}}, "structure": {"cell": {"a": 5.103, "c": 7.015}, "sites": [["Hf", "3c", 0.5, 0, 0], ["Ge", "6i", 0.1644, 0.3288, 0]], "relaxed_in": "r²SCAN", "starting_structure": "a calculated one from the Alexandria database"}, "ground_state": {"method": "r²SCAN", "program": "our DFT code", "energy_above_hull_meV_per_atom": 64, "magnetic_order": "none"}, "notes_on_the_results": {"notes": ["The remaining notes are on the crystal's structure and ground state.", "The crystal lies 64 meV per atom above another structure of this formula, a measured one (COD 2310673) in space group Cmcm."]}, "run_times": {"this_property": ["Our DFT code, r²SCAN single point with Bader charges (9 atoms, 700 k-points): 38 s on 4 vCPUs (AMD EPYC)."]}}